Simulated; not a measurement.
{"formula": "NaBaCoF6", "space_group": "P2_1/c", "property": "relaxed structure and formation energy", "method": {"name": "r²SCAN+U (U = 2.3 eV on Co)", "program": "dft", "known_error": "On oxides and halides with a U in our tests, it missed measured formation enthalpies by 0.03 eV per atom and volumes by 1% on average. Its competing phases and elements may have used any of our builds. Put on one zero, their energies agreed within 0.13 meV per atom in nine of ten, but about one magnetic run in fifty ended in another state."}, "notes": ["A learned potential took the relaxation's first steps, and DFT finished it. No distortion of lower symmetry was looked for, except any that an order of spins or orbitals brings, so the crystal may be unstable against one.", "The hull is built from a list of measured and predicted phases of these elements, in the same method. Most of those were relaxed by a learned potential and then loosely by DFT, which in a few left the potential's cell as it was.", "The energies of the metals with a U, and of O₂, F₂ and Cl₂, each have a shift that is fitted to measured formation enthalpies.", "In our tests on fluorides of Cr and Co, the method favoured the metal's higher valence by about 0.2 eV per metal atom, which bears on the energy above the hull.", "A label such as F1 counts that element's sites, in the structure's order.", "The formation energy is relative to bcc Na, bcc Ba, Co's fitted energy and F₂'s fitted energy.", "Our list of phases has no other structure of this formula, so none was compared.", "In our tests on five chlorides and bromides, the gap in r²SCAN with a U was up to 1.5 eV too narrow. We have tested no fluoride, whose gap may be several eV too narrow.", "r²SCAN+U can choose the wrong magnetic order, or give one to a crystal that really has none."], "caution": "Some of these results are doubtful; see the notes after them.", "values": {"formation_energy_eV_per_atom": -3.07, "energy_above_hull_meV_per_atom": 4, "band_gap_eV": 2.76, "gap_is_direct": true, "least_direct_gap_eV": 2.76, "density_g_per_cm3": 4.15, "volume_Å3_per_atom": 14.83, "magnetic_order": "antiferromagnetic", "kind_of_order_is_decided_in_this_method": true, "net_moment_μB_per_formula_unit": 0.0, "dimensions_of_bonding": 3, "is_polar": false, "nearest_neighbours_Å": {"Co–F": 1.84, "Na–F": 2.24, "Ba–F": 2.58}, "neighbours": {"Na": "6 F at 2.24 to 2.46 Å", "Ba": "9 F (8 at 2.58 to 2.85 and 1 at 3.23 Å) [1 more F at 3.39 Å]", "Co": "6 F at 1.84 to 1.98 Å [CoF₆ octahedron, angles 85 to 100°]", "F1 and F3": "1 Co at 1.98 Å, 1 Na at 2.25 to 2.31 Å and 2 Ba at 2.63 to 2.85 Å", "F2": "1 Co at 1.87 Å, 2 Na at 2.25 and 2.46 Å and 1 Ba at 2.71 Å", "F4 and F6": "1 Co at 1.92 to 1.94 Å, 1 Na at 2.24 to 2.38 Å and 1 Ba at 2.58 to 2.72 Å", "F5": "1 Co at 1.84 Å and 2 Ba at 2.73 and 3.23 Å"}, "shortest_distances_of_other_pairs_Å": {"Na–Co": 3.27, "Ba–Co": 3.61, "Na–Na": 3.89, "Na–Ba": 3.97}, "lowest_mixture_of_other_formulas": [{"formula": "BaCoF5", "space_group": "P2_12_12_1", "share_of_atoms": 0.518, "formation_energy_eV_per_atom": -3.095, "structure_is_by_analogy": true}, {"formula": "Na3CoF6", "space_group": "P2_1/c", "share_of_atoms": 0.37, "formation_energy_eV_per_atom": -2.708, "structure_is_from": "the Materials Project"}, {"formula": "BaF2", "space_group": "Fm-3m", "share_of_atoms": 0.111, "formation_energy_eV_per_atom": -4.197, "structure_is_from": "the Materials Project"}], "energy_above_that_mixture_meV_per_atom": 4}, "structure": {"cell": {"a": 5.433, "b": 10.761, "c": 9.13, "beta": 90.22}, "sites": [["Na", "4e", 0.2484, 0.0475, 0.1432], ["Ba", "4e", 0.1689, 0.6846, 0.0391], ["Co", "4e", 0.2529, 0.0963, 0.7489], ["F", "4e", 0.042, 0.5192, 0.8408], ["F", "4e", 0.0799, 0.0992, 0.9262], ["F", "4e", 0.0995, 0.239, 0.2141], ["F", "4e", 0.3623, 0.5731, 0.2807], ["F", "4e", 0.3815, 0.1112, 0.563], ["F", "4e", 0.4519, 0.648, 0.653]], "relaxed_in": "r²SCAN+U (U = 2.3 eV on Co)", "before_relaxation": {"source": "a guess, made by putting other elements into another crystal's structure, and relaxing or resizing it with learned potentials", "space_group": "P2_1/c", "cell": {"a": 5.318, "b": 10.512, "c": 9.21, "beta": 91.21}, "sites": [["Na", "4e", 0.2486, 0.0437, 0.1332], ["Ba", "4e", 0.1889, 0.6736, 0.0433], ["Co", "4e", 0.231, 0.1008, 0.7535], ["F", "4e", 0.0503, 0.5227, 0.8309], ["F", "4e", 0.0635, 0.1084, 0.9269], ["F", "4e", 0.0959, 0.2407, 0.2089], ["F", "4e", 0.3508, 0.561, 0.2969], ["F", "4e", 0.3723, 0.0984, 0.5722], ["F", "4e", 0.482, 0.6629, 0.6592]]}}, "notes_on_the_results": {"notes": ["The lowest orders that were compared lie within 1 meV per magnetic atom of each other, so in this method the crystal would order only below about 10 K, if at all, unless other pairs of spins couple more strongly.", "Through its 6 F, Na shares edges with 1 Na, 3 Ba and 2 Co, and corners with 2 Ba and 2 Co. Through its 9 F, Ba shares a face with 1 Co, edges with 3 Na, 1 Ba and 2 Co, and corners with 2 Na, 4 Ba and 2 Co. Through its 6 F, Co shares a face with 1 Ba, edges with 2 Na and 2 Ba, and corners with 2 Na and 2 Ba.", "The relaxed crystal is itself among the listed phases, one built by analogy with a form of LiBaCoF₆.", "Occupations of the d shells' natural orbitals, out of 1 for each spin, with U = 2.3 eV on Co: Co, majority 1.00 × 3, 0.99 × 2 and minority 1.00, 0.30, 0.20, 0.12, 0.11.", "The electrons with a U may settle in several states, and this is the lowest that a search found in this cell.", "The band gap is direct, at the zone-boundary point k = (0.5, 0, −0.5). The conduction bands are as low at the zone-boundary point k = (0.5, 0, 0), to within 0.01 eV. Here k is in the reciprocal axes of the conventional cell."]}, "run_times": {"relaxation_and_ground_state": ["The learned potential PET-OMat, first guess at the structure, which DFT may not use (36 atoms): 15 s on 4 vCPUs (AMD EPYC).", "r²SCAN+U single point, 19 runs: from 17 s (36 atoms, 24 k-points, spin-polarised) to 2.2 min (36 atoms, 72 k-points, spin-polarised) on 16 vCPUs, summing to 14 min.", "r²SCAN+U single point, 3 runs (36 atoms, 12 k-points, light settings): from 26 s to 1.7 min (spin-polarised) on 4 vCPUs (Intel Xeon), summing to 3.4 min.", "r²SCAN+U search for the lowest filling of the orbitals, 3 runs (36 atoms, spin-polarised, light settings): from 6.4 min to 34 min (both of those: 4 k-points) on 4 vCPUs, summing to 53 min.", "r²SCAN+U relaxation, 4 runs (36 atoms): from 39 s (72 k-points, 5 steps) to 2.0 min (16 k-points, spin-polarised, 11 steps) on 16 vCPUs (Intel Xeon), summing to 5.8 min.", "r²SCAN+U single point with band energies, 2 runs (36 atoms, 72 k-points, spin-polarised): 1.9 min (bands at 21 k-points) and 2.7 min (bands at 74 k-points) on 16 vCPUs (Intel Xeon).", "Together these used 10 vCPU-hours."]}}